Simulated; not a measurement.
{"subject": "Segregation of O to the coincidence interface of Ru(0001) with Ta-terminated WC-type TaN(0001)", "series": ["Guests at the coincidence interface of Ru(0001) with Ta-terminated WC-type TaN(0001), in which the guest changes", "O at the interfaces of Ru (hcp), in which the other material or the faces that meet changes"], "method": "Plane-wave PAW r²SCAN, at a cutoff of 540 eV, with no spin–orbit coupling, zero-point energy or entropy. The periodic cell has 187 sites and one guest for every 1.01 nm² of the interface, 10.8 Å from its images. Its size is fixed, and its second interface, whose atoms are held, is 13.0 Å away across the Ru. The learned potential PET-MAD proposed forms at the interface from 72 starts. r²SCAN relaxed 7 of those forms, mostly the likeliest to be lowest. The perfect crystal, in a cell of 96 sites, was searched likewise. The starts had the guest both on sites and in holes, and an atom that it replaces goes to the perfect crystal. A guest beside a vacancy wasn't tried, and a large one may lie lower there. Nor was it tried on the sites of the TaN or inside that, where it may lie lower. Relaxations ran to 0.015 eV/Å, looser than the program's default, on 4 k-points with a Gaussian smearing of 0.25 eV. Each energy is a single point on 25 k-points, at a smearing of 0.15 eV, with a search for lower electronic states, extrapolated to no smearing. In those the program solves a few k-points and interpolates to the rest, which isn't its default, and the search's trials take a coarser mesh. The other cells' meshes are about as dense. The other methods are such single points on r²SCAN's lowest structures, scaled to their own volume of Ru: PBEsol (510 eV, lengths × 0.9954) and RPBE (510 eV, lengths × 1.0116). Neighbours are an element's atoms up to 1.25 times as far as its nearest. A segregation energy is a form's energy less that of the guest's lowest form in the perfect crystal, so a negative one means that the interface binds it. Whether the guest would dissolve or precipitate isn't tested.", "known_errors": "In our tests on 6 cases at interfaces, twice the area moved the lowest segregation energy by 0.04 eV on average (8% of the mean size, and at most 0.11 eV), and the change in the work of separation by 0.07 eV on average (8% of the mean size, and at most 0.18 eV). Harder searches on other potentials found a form over 0.05 eV lower, in the bulk or at the interface, in none of 20 random cases, and on the faces in 4 of 20. None of those tests had a compound wire or SiO2. ", "lab_check": "Too few measurements could be compared to pass or fail our segregation energies at interfaces. Against the only one, a loosely measured enthalpy at Al's interface with Al₂O₃, r²SCAN bound the guest too weakly, by 57% of the measured size.", "clean_interface": {"method": "r²SCAN", "surface_cells_of_wire_and_partner": [16, 13], "angle_between_their_shortest_lattice_vectors_deg": 13.9, "wire_strain_percent": 0, "partner_principal_strains_percent": [2.2, 2.2], "wire_thickness_A": 13.0, "partner_thickness_A": 10.9, "wire_atoms_in_a_full_layer": 16, "wire_atoms_added_at_the_interface": 0, "wires_outer_layers": [{"atoms": 16, "spacing_from_the_partners_first_layer_A": 2.29}], "pairs_across_the_interface": {"Ru-N": {"shortest_A": 3.73}, "Ru-Ta": {"shortest_A": 2.5, "within_3.79_A": {"pairs_per_nm2": 53.3, "mean_A": 3.03}}}, "work_of_separation_J_m2": 5.61, "work_of_parting_one_layer_within_the_wire_J_m2": 4.87, "found_by": "learned potentials' searches over translations and the number of the wire's atoms, with the lowest forms relaxed in r²SCAN. The orientation and termination were chosen, and the interface was kept sharp."}, "in_the_perfect_crystal": [{"form": "interstitial", "r²SCAN": {"nearest_site_of_the_clean_cell_A": 1.49, "guest_to_neighbours_A": {"Ru": [1.87, 1.9, 1.91, 1.91]}, "guest_Voronoi_volume_A3": 9.8, "largest_move_of_the_host_A": 0.38, "guest_Bader_charge_e": -0.98}}, {"form": "in place of Ru", "r²SCAN": {"site_without_the_guest": {"neighbours": "12 Ru at a mean 2.67 Å", "Voronoi_volume_A3": 13.5}, "guest_off_that_site_A": 1.0, "guest_to_neighbours_A": {"Ru": [1.97, 1.97, 1.97]}, "guest_Voronoi_volume_A3": 13.0, "largest_move_of_the_host_A": 0.05, "guest_Bader_charge_e": -0.89, "above_the_lowest_eV": 0.29}}], "at_the_interface": [{"form": "interstitial, 0.5 Å from the plane, towards the TaN", "such_places_per_nm2": 0.99, "r²SCAN": {"nearest_site_of_the_clean_cell_A": 1.9, "guest_to_neighbours_A": {"Ta": [2.05, 2.05, 2.05], "Ru": [2.42, 2.42, 2.43], "N": [2.72, 2.72, 2.72]}, "guest_Voronoi_volume_A3": 11.0, "largest_move_of_the_host_A": 0.17, "guest_Bader_charge_e": -1.25, "segregation_energy_eV": -3.89}}, {"form": "interstitial, 0.7 Å from the plane, towards the TaN", "such_places_per_nm2": 2.96, "r²SCAN": {"nearest_site_of_the_clean_cell_A": 1.74, "guest_to_neighbours_A": {"Ta": [1.96, 1.96, 2.0], "Ru": [2.06], "N": [2.59, 2.61, 2.65]}, "guest_Voronoi_volume_A3": 10.5, "largest_move_of_the_host_A": 0.24, "guest_Bader_charge_e": -1.26, "segregation_energy_eV": -3.7}}, {"form": "interstitial, 0.7 Å from the plane, towards the TaN", "such_places_per_nm2": 2.96, "r²SCAN": {"nearest_site_of_the_clean_cell_A": 1.71, "guest_to_neighbours_A": {"Ta": [1.98, 1.99, 2.01], "Ru": [2.13, 2.59], "N": [2.63, 2.64, 2.65]}, "guest_Voronoi_volume_A3": 10.4, "largest_move_of_the_host_A": 0.29, "guest_Bader_charge_e": -1.24, "segregation_energy_eV": -3.59}}, {"form": "interstitial, 0.7 Å from the plane, towards the TaN", "such_places_per_nm2": 2.96, "r²SCAN": {"nearest_site_of_the_clean_cell_A": 1.74, "guest_to_neighbours_A": {"Ta": [1.95, 2.0, 2.01], "Ru": [2.11], "N": [2.58, 2.65, 2.7]}, "guest_Voronoi_volume_A3": 10.6, "largest_move_of_the_host_A": 0.25, "guest_Bader_charge_e": -1.26, "segregation_energy_eV": -3.59}}, {"form": "interstitial, 0.2 Å from the plane, towards the TaN", "such_places_per_nm2": 2.96, "r²SCAN": {"nearest_site_of_the_clean_cell_A": 1.86, "guest_to_neighbours_A": {"Ta": [2.02, 2.04, 2.04], "Ru": [2.13, 2.2, 2.45], "N": [2.49]}, "guest_Voronoi_volume_A3": 10.0, "largest_move_of_the_host_A": 0.28, "guest_Bader_charge_e": -1.25, "segregation_energy_eV": -3.21}}, {"form": "interstitial, 0.7 Å from the plane, towards the TaN", "such_places_per_nm2": 2.96, "r²SCAN": {"nearest_site_of_the_clean_cell_A": 1.71, "guest_to_neighbours_A": {"Ta": [1.96, 1.97, 1.99], "Ru": [2.12], "N": [2.6, 2.64, 2.69]}, "guest_Voronoi_volume_A3": 10.0, "largest_move_of_the_host_A": 0.27, "guest_Bader_charge_e": -1.25, "segregation_energy_eV": -3.15}}], "lowest_form": {"segregation_energy_eV": {"r²SCAN": -3.89, "PBEsol": -3.81, "RPBE": -3.61}, "agreement": "The methods agree on the sign. In r²SCAN, PBEsol and RPBE the interface binds the guest. They span 0.28 eV, or 7% of the largest."}, "cohesion": {"method": "The cell is parted between its two materials by 13 Å of vacuum, with a dipole correction, and relaxed. The change in the work of separation is the guest's energy on the faces less that in its lowest form at the interface (Rice and Wang's measure), so a positive one strengthens it and a negative one embrittles it. This is ideal brittle parting, with no plasticity, and it matters only as far as the guest gathers there. r²SCAN relaxed 4 of the potential's forms on the faces. The two materials stay joined at the cell's second interface.", "lab_check": "This sort missed its lab check, of the sign of a guest's effect on adhesion. With the guest in the lowest form that counted on either face, r²SCAN (in some cases r²SCAN+rVV10) had the right sign in 12 of 13 cases where it lowers a measured adhesion, and in 6 of 11 where it raises one (3 of 11 before we found values on oxides' faces unsound, and stopped counting them). With the guest kept on the wire's face those were 9 of 13 and 9 of 11. Most of the measurements are loose, and a bare face can be far more reactive than a real one.", "doubts": ["Some of these results are doubtful; see the notes after them."], "with_the_guest_on_the_face_of_the_wire": {"form": "added, 1.1 Å beyond the outermost plane of the face of Ru", "r²SCAN": {"guest_to_neighbours_A": {"Ru": [1.99, 1.99, 1.99]}, "largest_move_of_the_host_A": 0.12, "guest_Bader_charge_e": -0.92, "change_in_work_function_eV": 0.05, "segregation_energy_eV": -4.34}, "change_in_work_of_separation_eV_per_guest": {"r²SCAN": -0.45, "PBEsol": -0.67, "RPBE": -0.66}, "at_this_coverage": {"r²SCAN": {"J_m2": -0.07, "percent_of_the_clean_work": -1.3}}, "agreement": "The methods agree on the sign. In r²SCAN, PBEsol and RPBE it lowers the work of this parting, which isn't the easiest. They span 0.22 eV, or 33% of the largest."}, "with_the_guest_on_the_face_of_the_other_material": {"form": "added, 1.1 Å beyond the outermost plane of the face of TaN", "r²SCAN": {"guest_to_neighbours_A": {"Ta": [2.06, 2.06, 2.06], "N": [2.62]}, "largest_move_of_the_host_A": 0.04, "guest_Bader_charge_e": -1.25, "change_in_work_function_eV": -0.03, "segregation_energy_eV": -6.94}, "change_in_work_of_separation_eV_per_guest": {"r²SCAN": -3.06, "PBEsol": -3.14, "RPBE": -3.16}, "at_this_coverage": {"r²SCAN": {"J_m2": -0.48, "percent_of_the_clean_work": -8.6}}, "agreement": "The methods agree on the sign. In r²SCAN, PBEsol and RPBE it lowers the work of separation of the interface. They span 0.10 eV, or 3% of the largest."}, "notes_on_the_results": {"doubts": ["In r²SCAN, on the faces, the cell without the guest is magnetic, which may be an artefact.", "The clean Ru parts more easily within itself, so this isn't where the joint would break, and its own atoms may also gain by staying on the other face."]}}, "structure": {"about": "The lowest form at the interface, relaxed in r²SCAN, in Å, from the guest outwards. The interface is normal to z.", "cell": [[10.817, 0.0, 0.0], [-5.409, 9.368, 0.0], [-5.409, 3.123, 23.869]], "atoms": "O 0.00 0.00 0.00; Ta -1.90 0.46 0.59; Ta 0.55 -1.88 0.59; Ta 1.35 1.42 0.59; Ru -0.06 -1.55 -1.86; Ru -1.31 0.83 -1.86; Ru 1.38 0.72 -1.86; N -1.26 -1.23 2.07; N 1.70 -0.48 2.08; N -0.43 1.71 2.07; Ta 3.34 -0.91 0.63; Ta -2.46 -2.44 0.63; Ta -0.88 3.35 0.63; Ru 0.08 3.11 -1.68; Ru -2.73 -1.48 -1.68; Ru 2.65 -1.62 -1.68; Ta 0.42 -1.68 3.48; Ta -1.66 0.47 3.48; Ta 1.24 1.20 3.48; Ru 0.00 0.00 -3.95; N 0.85 -3.39 2.11; N 2.51 2.44 2.11; N -3.37 0.96 2.11; Ru -3.96 0.85 -1.61; Ru 1.24 -3.85 -1.60; Ru 2.72 3.00 -1.61; Ru -1.43 -3.88 -1.63; Ru -2.64 3.18 -1.63; Ru 4.08 0.70 -1.63; Ta -3.80 2.64 0.64; Ru 1.32 -2.36 -3.85; Ru -2.70 0.03 -3.85; Ru 1.38 2.33 -3.85; Ta 2.57 -3.90 0.62; Ta 2.09 4.17 0.62; Ta -4.66 -0.27 0.62; Ru -1.34 2.39 -3.84; Ru -1.39 -2.35 -3.84; Ru 2.74 -0.03 -3.84; Ta 3.33 -0.95 3.50; Ta -2.49 -2.40 3.50; Ta -0.84 3.36 3.50; N 3.75 -2.64 2.09; N -4.16 -1.93 2.09; N 0.41 4.57 2.09; N -2.06 -4.10 2.11; N 4.58 0.27 2.11; N -2.52 3.83 2.11; N 1.66 -0.47 4.93; N -1.24 -1.20 4.93; N -0.42 1.68 4.93; Ta 2.50 -3.84 3.50; Ta -4.58 -0.24 3.50; Ta 2.08 4.09 3.50; Ta -3.75 2.64 3.51; Ru 4.09 -3.88 -1.66; Ru 5.41 -1.60 -1.66; N 0.84 -3.35 4.93; N -3.32 0.95 4.93; N 2.48 2.40 4.93; Ru 4.05 -2.35 -3.80; Ru -0.03 -4.69 -3.80; Ru -4.05 2.37 -3.80; Ru 4.08 2.32 -3.80; Ru -0.01 -1.58 -5.97; Ru -1.36 0.80 -5.97; Ru 1.37 0.78 -5.97; Ta 5.41 -3.12 0.64; Ru -5.41 3.12 -1.63; Ru 2.68 -4.67 -3.79; Ta 0.42 -1.68 6.37; Ta 1.24 1.21 6.37; Ta -1.66 0.47 6.37; N -5.41 3.12 2.14; Ru 5.43 0.01 -3.79; Ru 2.70 -1.57 -5.94; Ru -2.71 -1.55 -5.94; Ru 0.01 3.12 -5.94; N -2.50 3.84 4.94; N 3.75 -2.64 4.94; N -4.16 -1.93 4.94; N 0.41 4.56 4.94; Ta -6.63 1.97 0.64; Ta 5.41 -3.12 3.50; Ru 1.34 -3.91 -5.92; Ru -4.05 0.80 -5.92; Ru 2.72 3.11 -5.92; Ru -1.36 -3.91 -5.93; Ru 4.07 0.78 -5.93; Ru -2.71 3.14 -5.93; Ta 3.33 -0.95 6.37; Ta -2.49 -2.41 6.37; Ta -0.84 3.36 6.37; Ta -5.80 4.75 0.64; Ta -6.66 1.93 3.51; Ta -3.75 2.64 6.36; Ta 2.50 -3.84 6.37; Ta -4.57 -0.25 6.37; Ta 2.07 4.08 6.37; Ru 6.72 -3.88 -1.65; N -5.41 3.12 4.93; N -6.24 0.24 4.94; N 1.68 -0.45 7.80; N -1.23 -1.23 7.80; N -0.45 1.68 7.80; Ru 6.76 -2.33 -3.80; Ru 5.42 -4.69 -3.80; Ru 0.00 0.00 -8.12; Ru 4.05 -3.91 -5.92; Ru 5.41 -1.55 -5.92; Ta -5.82 4.80 3.51; N 0.85 -3.37 7.76; N -3.35 0.95 7.76; N 2.50 2.43 7.76; Ru -2.70 0.00 -8.10; Ru 1.35 -2.34 -8.10; Ru 1.35 2.34 -8.10; Ru -1.35 -2.35 -8.10; Ru 2.72 0.00 -8.10; Ru -1.36 2.35 -8.10; Ru -5.41 3.12 -5.93; Ta 5.41 -3.12 6.38; N -2.52 3.84 7.76; N 3.75 -2.63 7.79; N -4.15 -1.93 7.79; N 0.40 4.56 7.79; Ru 4.06 -2.33 -8.05; Ru -0.01 -4.69 -8.09; Ru 4.06 2.34 -8.09; Ru -4.05 2.35 -8.09; Ta -6.66 1.93 6.36; Ta 0.52 -1.72 9.25; Ta -1.75 0.41 9.25; Ta 1.23 1.32 9.25; Ru 2.69 -4.68 -8.08; Ru 5.42 0.01 -8.08; Ru 6.77 -3.90 -5.92; Ta -5.82 4.81 6.36; Ta 3.35 -0.88 9.25; Ta -2.44 -2.46 9.25; Ta -0.91 3.34 9.25; N -5.41 3.12 7.74; N -6.23 0.27 7.76; Ru 8.11 -4.71 -3.79; Ta -3.79 2.62 9.21; Ta -4.62 -0.25 9.25; Ru -1.36 0.79 -10.24; Ru 1.36 0.78 -10.24; Ru 0.00 -1.57 -10.24; N -7.49 5.29 4.94; Ru -2.69 -1.58 -10.19; Ru 2.71 -1.54 -10.19; Ru -0.02 3.12 -10.19; Ru 5.40 -4.69 -8.06; Ru 6.77 -2.35 -8.05; Ru -4.04 0.80 -10.20; Ru 2.71 3.09 -10.20; Ru 1.32 -3.89 -10.20; Ru -1.38 -3.94 -10.21; Ru 4.10 0.78 -10.21; Ru -2.72 3.16 -10.21; Ta -2.88 5.50 9.25; Ta 5.41 -3.12 9.25; Ta -6.65 1.98 9.21; Ru 4.02 -3.88 -10.14; Ru 5.45 -1.54 -10.14; Ru -0.10 -1.54 11.66; Ru 1.38 0.68 11.66; Ru -1.28 0.86 11.66; Ta -5.78 4.77 9.21; Ru 2.61 -1.66 11.52; Ru 0.13 3.09 11.52; Ru -2.74 -1.43 11.52; Ru -5.41 3.12 -10.22; N -7.47 5.27 7.76; Ru -4.00 0.88 11.51; Ru -2.68 3.15 11.51; Ru 8.11 -4.70 -8.08; Ru -1.32 5.44 11.48; Ru -5.45 -1.58 11.48; Ru 6.76 -3.95 -10.14; Ru -5.41 3.12 11.50; Ru -6.75 0.75 11.51; Ta -8.73 4.12 9.25; Ru -4.17 5.46 11.51; Ru -8.06 3.03 11.51; Ru -6.79 5.48 11.51; Ru -9.46 5.51 11.48"}, "run_times": ["relaxations with the learned potential PET-MAD, which propose the guest's sites, 3 runs (96 to 187 atoms): 58 to 434 s each on 16 vCPUs (AMD EPYC, Intel Xeon).", "r²SCAN relaxation, 4 runs (96 to 97 atoms): 108 to 380 s each on 8 vCPUs (AMD EPYC).", "r²SCAN single point, with a search for lower electronic states, in the DFT code (96 atoms): 428 s on 16 vCPUs (AMD EPYC).", "r²SCAN single point, with a search for lower electronic states, in the DFT code (97 atoms): 39 s on one H100.", "r²SCAN single point, with a search for lower electronic states, in the DFT code, 12 runs (96 to 188 atoms): 32 to 511 s each on one H200.", "PBEsol stresses of the perfect crystal, for its lattice, in the DFT code (2 atoms): 13 s on 16 vCPUs (AMD EPYC).", "PBEsol single point, with a search for lower electronic states, in the DFT code, 2 runs (96 to 97 atoms): 361 to 550 s each on 8 vCPUs (AMD EPYC).", "RPBE stresses of the perfect crystal, for its lattice, in the DFT code (2 atoms): 13 s on 16 vCPUs (AMD EPYC).", "RPBE single point, with a search for lower electronic states, in the DFT code, 2 runs (96 to 97 atoms): 391 to 549 s each on 8 vCPUs (AMD EPYC).", "r²SCAN relaxation, 9 runs (187 to 188 atoms): 654 to 997 s each on 16 vCPUs (AMD EPYC, Intel Xeon).", "PBEsol single point, with a search for lower electronic states, in the DFT code, 6 runs (187 to 188 atoms): 41 to 65 s each on one H200.", "RPBE single point, with a search for lower electronic states, in the DFT code, 6 runs (187 to 188 atoms): 54 to 80 s each on one H200.", "r²SCAN relaxation, 6 runs (187 to 188 atoms): 24 to 49 s each on one H200."]}